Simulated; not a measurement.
{"material": "amorphous Ta₅₀Bi₃₀Ti₂₀ oxide", "nominal_atomic_percent": {"Bi": 9.68, "O": 67.74, "Ta": 16.13, "Ti": 6.45}, "how_its_cells_were_made": "The learned potential PET-MAD-S 1.6 cooled 6 melts of about 101 atoms (starting temperature 4400 to 4500 K) at 96 to 99 K/ps, with its pressure corrected to DFT's, to 45% of their starting temperature, and then to 300 K in a few ps. VASP, in r²SCAN+rVV10 without spin, then relaxed each glass's atoms and volume at 0 K. Springs kept the hot anions from pairing. So fast a quench leaves more disorder than a real glass has, and the composition may really crystallise or unmix.", "cell": "Number 2 of 6. One cell's values scatter about the glass's.", "atoms_in_the_cell": {"Bi": 10, "O": 69, "Ta": 16, "Ti": 7}, "structure": {"method": "A learned potential's quench, last relaxed in r²SCAN+rVV10 by our DFT code.", "cubic_cell_side_angstrom": 11.304, "positions_angstrom": {"Bi": [[11.16, 0.66, 5.82], [10.79, 5.22, 11.03], [0.33, 10.75, 2.22], [8.07, 0.74, 9.28], [5.08, 2.2, 1.51], [7.2, 5.83, 0.93], [3.74, 5.99, 7.38], [2.58, 2.95, 8.04], [2.24, 9.61, 6.76], [3.45, 5.64, 0.9]], "O": [[10.42, 4.42, 7.61], [5.5, 7.85, 8.52], [8.92, 0.34, 5.67], [5.61, 1.76, 9.33], [8.75, 6.55, 8.54], [3.58, 5.76, 4.84], [10.32, 5.05, 4.88], [11.19, 8.97, 11.02], [3.42, 3.76, 2.67], [1.5, 6.67, 0.36], [0.57, 0.49, 10.95], [4.21, 1.05, 6.97], [9.37, 10.41, 9.8], [7.25, 7.35, 2.41], [1.15, 3.98, 4.3], [7.8, 0.85, 0.07], [2.94, 9.49, 4.54], [11.05, 9.98, 4.2], [8.08, 8.98, 7.65], [5.32, 5.38, 2.18], [6.54, 5.67, 4.41], [8.49, 4.93, 2.42], [1.31, 2.84, 1.31], [2.95, 6.9, 2.51], [5.6, 2.92, 3.68], [2.82, 9.06, 10.95], [3.9, 9.49, 2.11], [8.21, 5.36, 6.45], [4.95, 0.38, 3.89], [4.85, 7.12, 11.25], [4.13, 9.84, 7.67], [4.68, 3.65, 5.82], [5.96, 9.93, 5.55], [9.63, 10.53, 1.57], [1.04, 9.3, 8.74], [3.97, 4.52, 9.15], [10.17, 8.07, 2.44], [2.92, 0.57, 1.08], [2.69, 7.65, 6.36], [8.73, 7.03, 4.59], [7.97, 3.28, 4.6], [6.11, 3.7, 0.23], [4.92, 7.97, 4.15], [2.92, 7.24, 9.13], [9.41, 6.81, 0.21], [1.1, 2.4, 6.58], [3.72, 2.77, 11.11], [11.08, 0.38, 8.09], [4.88, 10.13, 10.18], [2.96, 0.74, 9.52], [7.82, 9.16, 0.56], [0.51, 1.24, 3.35], [0.13, 6.51, 9.46], [2.99, 1.81, 4.49], [6.75, 7.57, 6.15], [6.64, 1.23, 5.66], [6.68, 4.48, 8.92], [1.85, 4.84, 7.08], [6.52, 9.72, 3.1], [7.78, 0.57, 3.04], [10.35, 7.95, 6.29], [10.21, 2.54, 5.65], [8.39, 9.32, 4.58], [6.48, 10.85, 8.27], [5.63, 11.2, 1.07], [8.24, 2.75, 7.61], [1.27, 3.04, 9.76], [0.92, 7.49, 4.28], [9.18, 4.24, 10.06]], "Ta": [[6.91, 7.99, 4.07], [7.56, 10.86, 1.4], [8.65, 7.31, 6.83], [1.98, 1.94, 11.11], [4.97, 4.7, 3.95], [4.58, 0.22, 8.73], [2.88, 7.48, 4.23], [1.3, 7.77, 10.18], [8.52, 5.03, 4.29], [1.85, 2.7, 3.26], [4.8, 1.83, 5.27], [11.2, 10.63, 9.6], [0.18, 4.08, 6.14], [6.23, 9.13, 7.3], [8.52, 4.61, 8.32], [10.47, 8.21, 4.32]], "Ti": [[4.63, 9.92, 3.72], [4.34, 8.23, 9.97], [7.41, 10.97, 4.58], [5.4, 3.57, 9.84], [8.33, 2.13, 5.92], [3.9, 10.42, 0.6], [9.57, 8.56, 0.75]]}}, "density": {"method": "The volume that VASP's r²SCAN+rVV10 gave after the learned potential's quench.", "known_error": "It was 4% from the measured density (root mean square) in 45 oxide glasses and dense films.", "g_per_cm3": 7.39}, "thermal_conductivity": {"method": "Calculated by the harmonic theory of Allen and Feldman, in r²SCAN+rVV10 without spin, by our plane-wave PAW DFT code. That relaxed the cell's atoms again at its volume, to 0.003 eV/Å, and found its force constants by perturbation theory, at 500 eV and Γ. They were interpolated to 4×4×4 wavevectors, with the long-ranged forces of the Born charges. A mode's diffusivity sums its couplings to the others by the heat flux, and we gave that sum's delta function a Gaussian's standard deviation of 1 meV, which is four spacings of the lower half of the modes. The modes have Bose–Einstein statistics, and the structure is frozen at every temperature. Anharmonicity, the long free paths of sound waves, any electrons' heat and a film's interfaces are left out.", "known_error": "It usually reads low, and it failed its check on films. For about 55 bulk oxide glasses at room temperature, it gave a median 0.8 of the measured value, and 0.65 to 1.1 for eight in ten. About a quarter of those were measured as diffusivities, which we multiplied by our own heat capacities. For 19 oxide and nitride films the median was 0.8 too, but that range was 0.5 to 1.6, and it predicted the changes between one laboratory's films no better than assuming none. In–Zn and In–Ga–Zn oxides read 0.45 to 0.75, and no oxide of Hf or Zr could be checked. Other temperatures are nearly unchecked, and the cold values can be much lower still, as Si₃N₄'s was at 100 K.", "at_300_k_w_per_m_k": 0.617, "along_x_y_and_z_at_300_k_w_per_m_k": [0.643, 0.584, 0.625], "by_temperature_w_per_m_k": {"100 K": 0.297, "150 K": 0.413, "200 K": 0.502, "250 K": 0.568, "300 K": 0.617, "400 K": 0.68, "500 K": 0.717, "600 K": 0.739}}, "dielectric_response": {"method": "Perturbation theory in r²SCAN+rVV10 by our DFT code, on a shifted 2×2×2 mesh, with the ions' part from the harmonic modes at Γ. One soft mode can dominate that part in a cell.", "known_error": "These weren't themselves checked against measurements. In 356 oxide cells both constants were a median 2% above those of a method in VASP, whose static constant erred by about 25% against measured oxides. That one was 1.6 to 1.8 times too high for five of nine films with much La or Zr, and only 0.4 to 0.6 of the four highest measured constants, those of Nb₂O₅, SrTa₂O₆, LaLuO₃ and a bismuth borate.", "electronic_dielectric_constant": 4.79, "static_dielectric_constant": 25.6, "mean_born_charges_e": {"Bi": 4.42, "O": -2.59, "Ta": 6.25, "Ti": 4.89}}, "run_times": ["r²SCAN+rVV10 relaxation, perturbation theory with a field and Allen–Feldman sums in our DFT code (102 atoms): 712 s on 16 vCPUs (AMD EPYC)."]}